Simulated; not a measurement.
{"formula": "C6H16N2O10Te2V2", "space_group": "P-1", "property": "Bader charges", "method": {"name": "r²SCAN+rVV10, with Bader's analysis of the density", "program": "our DFT code", "known_error": "In our tests on over 100 crystals, our DFT code's and VASP's mean charges of an element differed by 0.01 e in the median, and by about 0.3 e at most, in perchlorates, where our DFT code's match a calculation with all the electrons."}, "notes": ["Sites are numbered by element in the order of the structure's list, and are given only where an element's atoms differ by 0.05 e or more.", "A Bader charge is not an oxidation state: in a salt it's usually smaller, and in an alloy it also counts how the atoms share the space.", "Our own script averages the atoms' charges, and gives any maximum of the density on a bond between two like atoms of a non-metal or metalloid to those atoms.", "The values leave out spin–orbit coupling.", "The remaining notes are on the crystal's structure and ground state.", "The gap in r²SCAN+rVV10 is typically 20 to 30% too narrow, by our tests."], "values": {"mean_charges_e": {"N": -1.14, "H": 0.18, "V": 2.24, "C": 0.18, "O": -1.11, "Te": 2.46}, "charges_of_unlike_sites_e": {"H1": 0.1, "H2": 0.07, "H3": 0.11, "H4": 0.04, "H5": 0.49, "H6": 0.06, "H7": 0.54, "H8": 0.04, "C1": 0.27, "C2": 0.3, "C3": -0.04, "O1": -1.16, "O2": -0.91, "O3": -1.11, "O4": -1.15, "O5": -1.21}, "mean_basin_volumes_Å3": {"N": 10.8, "H": 5.1, "V": 7.7, "C": 8.2, "O": 16.8, "Te": 17.6}}, "structure": {"cell": {"a": 6.69, "b": 6.973, "c": 8.59, "alpha": 70.92, "beta": 80.55, "gamma": 86.06}, "sites": [["N", "2i", 0.2131, 0.037, 0.4727], ["H", "2i", 0.0387, 0.2821, 0.3457], ["H", "2i", 0.1087, 0.9535, 0.2893], ["H", "2i", 0.1233, 0.3076, 0.5238], ["H", "2i", 0.2481, 0.6037, 0.3697], ["H", "2i", 0.2626, 0.9691, 0.5875], ["H", "2i", 0.3252, 0.6332, 0.5489], ["H", "2i", 0.3443, 0.0983, 0.3878], ["H", "2i", 0.4393, 0.7787, 0.3453], ["V", "2i", 0.1576, 0.2812, 0.935], ["C", "2i", 0.0616, 0.2033, 0.4742], ["C", "2i", 0.1368, 0.8769, 0.417], ["C", "2i", 0.2982, 0.7122, 0.4215], ["O", "2i", 0.0567, 0.7932, 0.9031], ["O", "2i", 0.067, 0.3748, 0.7625], ["O", "2i", 0.3083, 0.0722, 0.9384], ["O", "2i", 0.3054, 0.454, 0.9726], ["O", "2i", 0.4434, 0.8303, 0.7306], ["Te", "2i", 0.3345, 0.7586, 0.9498]], "relaxed_in": "r²SCAN+rVV10", "starting_structure": "a measured one from the Crystallography Open Database"}, "ground_state": {"method": "r²SCAN+rVV10", "program": "our DFT code", "energy_above_hull_meV_per_atom": 161, "magnetic_order": "none"}, "run_times": {"this_property": ["Our DFT code, r²SCAN+rVV10 single point with Bader charges (38 atoms, 120 k-points): 36 s on 16 vCPUs (AMD EPYC)."]}}